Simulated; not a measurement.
{"formula": "CuTeSe", "space_group": "P2_13", "property": "band gap", "method": {"name": "HSE06, without phonons or spin–orbit coupling", "program": "dft", "known_error": "In our tests HSE06 closed several narrow gaps, of up to 0.3 eV, and an optical one of 0.75 eV. A zero can also be false where the real crystal has a lower symmetry."}, "notes": ["The calculation keeps the crystal's symmetry, so it could miss a gap that needs orbitals or charges to order, or atoms to pair."], "values": {"band_gap_eV": 0.0, "band_gap_with_spin_orbit_eV": null}, "measured": ["Measured on CuSeTe (phase not stated): band gap 0 eV (a metal, no gap)."], "structure": {"cell": {"a": 6.392}, "sites": [["Cu", "4a", 0.0106, 0.0106, 0.0106], ["Te", "4a", 0.3811, 0.3811, 0.3811], ["Se", "4a", 0.6118, 0.6118, 0.6118]], "relaxed_in": "r²SCAN", "starting_structure": "a calculated one from the Materials Project"}, "ground_state": {"method": "r²SCAN", "program": "dft", "energy_above_hull_meV_per_atom": 74, "band_gap_eV": 0.0, "band_gap_with_spin_orbit_eV": 0.0, "magnetic_order": "none"}, "notes_on_the_results": {"notes": ["HSE06 with spin–orbit coupling wasn't run, since so plain a metal would have no gap with it either."]}, "run_times": {"this_property": ["HSE06 single point with band energies (12 atoms, 54 k-points, bands at 6 k-points): 48 s on 16 vCPUs (AMD EPYC).", "HSE06 single point (12 atoms, 54 k-points): 20 s on 16 vCPUs (AMD EPYC).", "Together these used 18 vCPU-minutes."]}}